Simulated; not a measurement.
{"formula": "NaCaCrCl6", "space_group": "P-31c", "property": "magnetic ground state among collinear orders", "method": {"name": "r²SCAN+U+rVV10 (U = 1 eV on Cr)", "program": "dft", "known_error": "On oxides and halides with a U in our tests, it told rightly whether a magnet has a net moment or is an antiferromagnet in 158 of 184, missed measured ordered moments by 0.3 μB on average, and gave an order to 10 of 11 that really have none. Its competing phases and elements may have used any of our builds. Put on one zero, their energies agreed within 0.13 meV per atom in nine of ten, but about one magnetic run in fifty ended in another state."}, "notes": ["The moments are spins alone, and a site's is that within a sphere whose radius is about 0.4 of its atom's shortest bond.", "In our tests on five chlorides and bromides, the gap in r²SCAN with a U was up to 1.5 eV too narrow."], "caution": "Some of these results are doubtful; see the notes after them.", "structure": {"cell": {"a": 6.575, "c": 11.657}, "sites": [["Na", "2b", 0, 0, 0], ["Ca", "2c", "1/3", "2/3", 0.25], ["Cr", "2d", "2/3", "1/3", 0.25], ["Cl", "12i", 0.0403, 0.3753, 0.6315]], "relaxed_in": "r²SCAN+U+rVV10 (U = 1 eV on Cr)", "starting_structure": "a calculated one from the Alexandria database"}, "values": {"magnetic_order": "ferromagnetic", "kind_of_order_is_decided_in_this_method": false, "net_moment_μB_per_formula_unit": 3.0, "magnetisation_T": 0.16, "site_moments_μB": {"Cr": 2.75}, "list_of_orders": [{"order": "parallel spins", "energy_meV_per_magnetic_atom": 0}, {"order": "spins opposed in 2/3 of the Cr–Cr pairs at 6.57 Å and 1/3 at 6.96 Å", "energy_meV_per_magnetic_atom": 0.3}, {"order": "spins opposed in none of the Cr–Cr pairs at 6.57 Å and half at 6.96 Å", "energy_meV_per_magnetic_atom": 0.4}, {"order": "spins opposed in 2/3 of the Cr–Cr pairs at 6.57 Å and half at 6.96 Å", "energy_meV_per_magnetic_atom": 0.5}]}, "ground_state": {"method": "r²SCAN+U+rVV10", "program": "dft", "energy_above_hull_meV_per_atom": 21}, "notes_on_the_results": {"notes": ["By their coarse meshes of k-points, the list's energies can be several meV off.", "The lowest orders that were compared lie within 1 meV per magnetic atom of each other, so in this method the crystal would order only below about 10 K, if at all, unless other pairs of spins couple more strongly.", "The magnetic order is undecided, since the lowest states are too close to rank with confidence. One of them has opposed spins and no net moment, and the values are for another.", "This is the lowest state found from seven collinear starts. The list's distances and energies, per Cr, are from rougher runs with fewer k-points, on the structure relaxed from parallel spins. With the full k-points, and relaxed only where that promised a gain, the best other state lies 0.3 meV per Cr higher. In the rougher runs, an opposed order at +0.6 meV per Cr has a gap in r²SCAN+U+rVV10 that is 0.11 eV wider than parallel spins'. The list leaves out further states, from +0.6 up."]}}